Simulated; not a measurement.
{"formula": "Ag3O", "space_group": "P-31m", "property": "Raman spectrum", "method": {"name": "harmonic modes at Γ, from force constants by perturbation theory in r²SCAN", "program": "The DFT code, with our own scripts for the modes and their symmetries", "known_error": "In our tests on 8 metals, half of 23 measured Raman lines were met within 2.1%, but three were 13 to 15% off."}, "notes": ["Only a few kinds of bond are examined in naming a mode's motion, so it may also stretch others.", "The lines' areas aren't calculated.", "The k-points can move a metal's low modes far: in our tests a denser mesh raised one by half in one metal, and made a large imaginary one real in another.", "The remaining notes are on the crystal's structure and ground state.", "r²SCAN puts Cu's and Ag's filled d levels too high, so such a compound's gap is typically 0.6 to 1.1 eV too narrow, and can close."], "caution": "Some of these results are doubtful; see the notes after them.", "values": {"lines_allowed_by_symmetry": 6, "strongest_line_cm-1": null, "strongest_line_percent_of_area": null, "strongest_line_efficiency_1e-9_per_cm_per_sr": null, "total_efficiency_1e-9_per_cm_per_sr": null, "lines": [{"frequency_cm-1": 70, "symmetry": "Eg", "kinetic_energy_and_motion": "Ag 100%"}, {"frequency_cm-1": 101, "symmetry": "Eg", "kinetic_energy_and_motion": "Ag 95%"}, {"frequency_cm-1": 115, "symmetry": "A1g", "kinetic_energy_and_motion": "Ag 100%"}, {"frequency_cm-1": 138, "symmetry": "Eg", "kinetic_energy_and_motion": "Ag 100%"}, {"frequency_cm-1": 208, "symmetry": "A1g", "kinetic_energy_and_motion": "Ag 100%"}, {"frequency_cm-1": 350, "symmetry": "Eg", "kinetic_energy_and_motion": "O 94%; stretches Ag–O"}], "optical_modes_by_where_symmetry_allows_them": {"Raman": "2A1g + 4Eg", "infrared": "2A2u + 3Eu", "neither Raman nor infrared": "A1u + 2A2g"}}, "structure": {"cell": {"a": 5.322, "c": 4.972}, "sites": [["Ag", "6k", 0.3112, 0, 0.2795], ["O", "2c", "1/3", "2/3", 0]], "relaxed_in": "r²SCAN", "starting_structure": "a measured one from the Crystallography Open Database"}, "ground_state": {"method": "r²SCAN", "program": "dft", "energy_above_hull_meV_per_atom": 0, "magnetic_order": "none"}, "notes_on_the_results": {"notes": ["In r²SCAN the crystal has no gap, so any laser would be in resonance.", "A separate calculation of its harmonic spectrum, by frozen waves, found no imaginary mode at its own wavevectors."]}, "run_times": {"this_property": ["r²SCAN DFPT Γ-point phonons with their ground state (8 atoms, 10×10×10 k-mesh): 11 min on 16 vCPUs (AMD EPYC)."]}}